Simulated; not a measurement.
{"formula": "BaLaAgS3", "space_group": "Pnma", "property": "refractive index and optical absorption", "method": {"name": "r²SCAN+rVV10 by independent particles, moved to HSE06's gap, without excitons, local fields, phonons or spin–orbit coupling", "program": "dft", "known_error": "In our tests on 54 crystals with direct gaps over 1.2 eV, it missed the refractive index measured below the gap by 3% on average, while Abbe numbers were about a quarter too high, and absorption near the edge was often only half the measured."}, "notes": ["r²SCAN+rVV10 misplaces the f levels of La, so the transitions from or to them are unreliable.", "The onsets share the error of HSE06's gap. In our tests on 80 compounds of Cu or Ag, HSE06 missed the measured gap by 0.35 eV on average, and was usually too narrow.", "The remaining notes are on the crystal's structure and ground state.", "r²SCAN+rVV10 puts Cu's and Ag's filled d levels too high, so such a compound's gap is typically 0.6 to 1.1 eV too narrow, and can close."], "caution": "The crystal's structure or ground state is in some doubt; see the notes after the results.", "values": {"refractive_index_at_long_wavelengths": 2.49, "electronic_permittivity": 6.2, "refractive_index_at_589_nm": 2.67, "refractive_index_at_589_nm_by_polarisation": {"along a": 2.66, "along b": 2.67, "along c": 2.66}, "birefringence_at_long_wavelengths": 0.025, "birefringence_at_589_nm": 0.013, "abbe_number": null, "onset_of_direct_absorption_at_1_per_μm_eV": 2.58, "onset_above_band_gap_eV": 0.2, "onset_of_direct_absorption_at_10_per_μm_eV": 3.42, "direct_absorption_at_589_nm_per_μm": 0, "efficiency_of_an_ideal_solar_cell_0.5_μm_thick_by_direct_absorption_percent": 9.7}, "structure": {"cell": {"a": 11.448, "b": 4.367, "c": 11.967}, "sites": [["Ag", "4c", 0.2522, 0.25, 0.2163], ["Ba", "4c", 0.1837, 0.25, 0.4993], ["La", "4c", 0.0095, 0.25, 0.8176], ["S", "4c", 0.1017, 0.25, 0.0586], ["S", "4c", 0.2766, 0.25, 0.8127], ["S", "4c", 0.4598, 0.25, 0.149]], "relaxed_in": "r²SCAN+rVV10", "starting_structure": "a calculated one from the Open Quantum Materials Database"}, "ground_state": {"method": "r²SCAN+rVV10", "program": "dft", "energy_above_hull_meV_per_atom": 13, "magnetic_order": "none"}, "notes_on_the_results": {"notes": ["Every transition is moved up by 0.54 eV, which makes the least direct gap 2.39 eV, as in HSE06. That is also its band gap.", "The transition across r²SCAN+rVV10's least direct gap, at Γ, is forbidden or nearly so: its Kane energy 2|p|²/m is under 0.01 eV. The first transition at that point whose mean Kane energy is 1 eV or more lies 0.93 eV higher.", "Some polarisation reaches 1 per μm at 2.55 eV, and at 2.85 eV all of them do, a spread of 0.29 eV. By axis, it is first reached at 2.75 eV along a, 2.85 eV along b and 2.55 eV along c.", "Up to 9 eV, the mean ε₂, smoothed by 0.1 eV, has peaks of 7.0 at 4.3 eV and 8.1 at 5.5 eV.", "The mean index rises by 0.2024 from 656 to 486 nm, for an Abbe number of 8.2, which doesn't count, since the crystal absorbs at or near those wavelengths.", "Sunlight (AM1.5G) offers 7.7 mA/cm² above the band gap of 2.39 eV, of which a film 500 nm thick on a mirror, with no reflection at its front, absorbs 5.0. With only the radiative loss of a perfect absorber with that gap, a film's efficiency would be 9.7%.", "The remaining notes are on the crystal's structure and ground state.", "The crystal lies 13 meV per atom above another structure of this formula, one from OQMD in space group Pnma too but with its atoms arranged differently."]}, "run_times": {"this_property": ["HSE06 single point with band energies (24 atoms, 24 k-points, bands at 3 k-points): 50 s on 32 vCPUs (Intel Xeon).", "r²SCAN+rVV10 single point with independent-particle optics (24 atoms, 32 k-points, 293 bands, k·p interpolation between the k-points): 6.2 min on 4 vCPUs (Intel Xeon).", "r²SCAN+rVV10 single point with independent-particle optics (24 atoms, 32 k-points, 1 k-point for the optics, 110 empty bands): 96 s on 4 vCPUs (Intel Xeon).", "Together these used 58 vCPU-minutes."]}}